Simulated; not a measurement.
{"material": "Ba5Ga5Pb", "space_group": "P-6m2 (187)", "method": "Plane-wave PAW DFT in our DFT code, on a perfect, fully ordered crystal, which may really be disordered, or stable only at another pressure or temperature. The main method, r²SCAN, relaxed it at 0 K within its space group, and searched its primitive cell for a lower electronic or magnetic state. Its Fermi surface is in r²SCAN, PBEsol, LAK (the meta-GGA of Lebeda, Aschebrock and Kümmel), HSE06 and r²SCAN with spin–orbit coupling, all from that structure and any moments, with no further search. Spin–orbit coupling is left out unless it's named. The interpolated bands were cut into sheets at a row of energies, for a thermal mean at 295 K, and Chambers's formula was summed over the electrons' semiclassical orbits on them, without magnetic breakdown. Except in any section on phonons, the scattering isn't calculated. Every state is assumed to have either the same mean free path λ or the same relaxation time, whose size then cancels from the weak-field Hall coefficient.", "definitions": "The Hall tensor R is that of E = (R B) × J, and is negative for electrons. Its mean is a third of its trace. The Hall density is 1/|eR|, from that mean, and counts the carriers only for a single round pocket. ρλ is the resistivity times an equal path, and its mean is that of the mean conductivity. The Hall mobility is the size of the mean R over the mean resistivity, so in an anisotropic metal it mixes directions. It's left out where the anisotropy is extreme, or puts it above the mobility for every choice of axes. The ballistic conductance is per area of the named plane. x lies along a, y in the plane of a and b, and z at right angles to both.", "tests": "Our tests, as shares of a Hall tensor's largest component (or of 0.5e-10 m³/C, if that is more), for assumed scattering: in the main method, finer meshes and sheets moved about 4,000 metals' tensors at 0 K by a median 0.3%, about one in 100 by over 10%, and the worst by 56%. Our own sum over the triangles stands in for the orbits where the usual sheets failed, where ρλ differs over tenfold between directions, or where the tensors at 0 and 295 K lie very far apart. In PBEsol, VASP with BoltzTraP2 repeated 131 cells of up to 8 atoms within a median 2.5% for equal paths and 5% for equal times, though a tenth were over about 20% off, and the worst 73%. The finer settings moved the mean transverse magnetoresistance at 100 T nm by a median 0.3% of itself and up to 20%, where it's over 0.001%. HSE06's k-mesh is twice as coarse as the others', and neither it nor the phonons' meshes were tested.", "lab_check": "Our Hall coefficients missed their lab check, which was fixed beforehand for equal paths. In 15 nonmagnetic compounds at room temperature, two of them silicides and none an aluminide, the main method's differed from the measured ones by a median 59%, with one sign wrong, and 5 of 14 elements' signs were wrong too. For equal times the compounds' differed by 57%, with no sign wrong. With the phonons' own scattering they differed by 39%, with no sign wrong, in the 14 that gave a value. Most of the measurements are of films or were read off figures, and three doubtful ones were left out. Other studies of three of our worst misses, which we looked for only afterwards, differ from those used by up to tenfold and lie nearer to ours, so these figures may overstate our errors up to twofold.", "doubts": ["Some of these results are doubtful; see the notes after them."], "with_the_phonons'_scattering": "Its phonons weren't calculated, so its stability is unchecked too.", "Hall_coefficient_at_295_K_for_assumed_scattering_1e-10_m3_C": {"r²SCAN": {"equal_mean_free_paths": {"field along a": 13.9, "field along c": -2.03, "mean": 8.57}, "equal_relaxation_times": {"field along a": 8.69, "field along c": -9.14, "mean": 2.74}}, "PBEsol": {"equal_mean_free_paths": {"field along a": 18.9, "field along c": -5.22, "mean": 10.9}, "equal_relaxation_times": {"field along a": 12.9, "field along c": -11.0, "mean": 4.92}}, "LAK": {"equal_mean_free_paths": {"field along a": 13.9, "field along c": -1.95, "mean": 8.64}, "equal_relaxation_times": {"field along a": 8.15, "field along c": -8.72, "mean": 2.53}}, "HSE06": {"equal_mean_free_paths": {"field along a": 14.5, "field along c": -1.08, "mean": 9.33}, "equal_relaxation_times": {"field along a": 9.42, "field along c": -8.75, "mean": 3.37}}, "r²SCAN with spin–orbit coupling": {"equal_mean_free_paths": {"field along a": 14.1, "field along c": -4.01, "mean": 8.04}, "equal_relaxation_times": {"field along a": 8.71, "field along c": -10.6, "mean": 2.26}}}, "its_mean_for_equal_paths": {"sign": "All 5 methods with a value have it positive, though they share that assumption.", "range_across_methods_1e-10_m3_C": 2.86, "as_percent_of_their_mean_size": 31.0}, "from_that_mean": {"r²SCAN": {"sign": "as of holes", "Hall_density_1e22_per_cm3": 0.729, "Hall_density_per_atom": 0.23, "Hall_mobility_for_each_nm_of_path_cm2_V_s": 2.29}, "PBEsol": {"sign": "as of holes", "Hall_density_1e22_per_cm3": 0.575, "Hall_density_per_atom": 0.181, "Hall_mobility_for_each_nm_of_path_cm2_V_s": 2.93}, "LAK": {"sign": "as of holes", "Hall_density_1e22_per_cm3": 0.722, "Hall_density_per_atom": 0.228, "Hall_mobility_for_each_nm_of_path_cm2_V_s": 2.32}, "HSE06": {"sign": "as of holes", "Hall_density_1e22_per_cm3": 0.669, "Hall_density_per_atom": 0.211, "Hall_mobility_for_each_nm_of_path_cm2_V_s": 2.51}, "r²SCAN with spin–orbit coupling": {"sign": "as of holes", "Hall_density_1e22_per_cm3": 0.777, "Hall_density_per_atom": 0.245, "Hall_mobility_for_each_nm_of_path_cm2_V_s": 2.12}}, "by_band_in_r²SCAN_for_equal_paths": {"about": "The bands near the Fermi level, upwards in energy, but for those with next to no part. Two that a screw axis sticks together on a face of the zone count as one.", "bands": [{"percent_of_the_conductivity": 23.1, "part_of_the_mean_Hall_coefficient_1e-10_m3_C": 6.52}, {"percent_of_the_conductivity": 76.9, "part_of_the_mean_Hall_coefficient_1e-10_m3_C": 2.05}]}, "magnetoresistance": {"about": "The rise of the resistivity in a field, in % and to no finer than 0.001, for equal paths. It depends only on the field times the path. A mean is over fields and currents along x, y and z. These values have no lab check.", "transverse_mean": {"r²SCAN": {"100 T nm": 1.5, "1000 T nm": 43.0}, "PBEsol": {"100 T nm": 1.9, "1000 T nm": 46.0}, "LAK": {"100 T nm": 1.6, "1000 T nm": 42.0}, "HSE06": {"100 T nm": 1.6, "1000 T nm": 43.0}, "r²SCAN with spin–orbit coupling": {"100 T nm": 1.4, "1000 T nm": 42.0}}, "longitudinal_mean": {"r²SCAN": {"100 T nm": 0.57, "1000 T nm": 10.0}, "PBEsol": {"100 T nm": 0.79, "1000 T nm": 14.0}, "LAK": {"100 T nm": 0.59, "1000 T nm": 9.6}, "HSE06": {"100 T nm": 0.58, "1000 T nm": 9.6}, "r²SCAN with spin–orbit coupling": {"100 T nm": 0.5, "1000 T nm": 10.0}}, "in_r²SCAN_at_100_T_nm": {"field along x": {"current along x": 0.61, "current along y": 0.88, "current along z": 1.8}, "field along y": {"current along x": 0.87, "current along y": 0.63, "current along z": 1.8}, "field along z": {"current along x": 1.8, "current along y": 1.8, "current along z": 0.48}}}, "Fermi_surface": {"r²SCAN": {"rho_lambda_1e-16_ohm_m2": {"along a": 34.9, "along c": 43.6, "mean": 37.4}, "mean_speed_1e5_m_s": 4.79, "ballistic_conductance_1e15_S_m2": {"(0001)": 0.157, "(10-10)": 0.194, "(11-20)": 0.206, "(10-11)": 0.203}}, "PBEsol": {"rho_lambda_1e-16_ohm_m2": {"along a": 38.1, "along c": 35.0, "mean": 37.0}, "mean_speed_1e5_m_s": 4.45, "ballistic_conductance_1e15_S_m2": {"(0001)": 0.19, "(10-10)": 0.185, "(11-20)": 0.196, "(10-11)": 0.201}}, "LAK": {"rho_lambda_1e-16_ohm_m2": {"along a": 34.8, "along c": 43.4, "mean": 37.2}, "mean_speed_1e5_m_s": 4.91, "ballistic_conductance_1e15_S_m2": {"(0001)": 0.157, "(10-10)": 0.194, "(11-20)": 0.206, "(10-11)": 0.204}}, "HSE06": {"rho_lambda_1e-16_ohm_m2": {"along a": 34.4, "along c": 44.5, "mean": 37.2}, "mean_speed_1e5_m_s": 5.23, "ballistic_conductance_1e15_S_m2": {"(0001)": 0.155, "(10-10)": 0.196, "(11-20)": 0.208, "(10-11)": 0.205}}, "r²SCAN with spin–orbit coupling": {"rho_lambda_1e-16_ohm_m2": {"along a": 35.8, "along c": 43.2, "mean": 38.0}, "mean_speed_1e5_m_s": 4.55, "ballistic_conductance_1e15_S_m2": {"(0001)": 0.158, "(10-10)": 0.19, "(11-20)": 0.201, "(10-11)": 0.2}}}, "at_0_K": {"Hall_coefficient_1e-10_m3_C": {"r²SCAN": {"equal_mean_free_paths": {"field along a": 13.5, "field along c": -3.33, "mean": 7.89}, "equal_relaxation_times": {"field along a": 8.92, "field along c": -9.69, "mean": 2.71}}}, "largest_change_of_a_component_with_finer_meshes_and_sheets_in_r²SCAN": {"equal_mean_free_paths": {"1e-10_m3_C": 0.77, "percent_of_the_largest_component": 5.7}, "equal_relaxation_times": {"1e-10_m3_C": 0.076, "percent_of_the_largest_component": 0.8}}}, "copper_calculated_likewise": {"Hall_coefficient_at_295_K_1e-10_m3_C": {"with_the_phonons'_scattering": {"r²SCAN": -0.399, "PBEsol": -0.389, "RPBE": -0.477}, "equal_mean_free_paths": {"r²SCAN": -0.357, "PBEsol": -0.358, "LAK": -0.35, "HSE06": -0.375}, "equal_relaxation_times": {"r²SCAN": -0.452, "PBEsol": -0.453, "LAK": -0.444, "HSE06": -0.472}}, "transverse_magnetoresistance_at_100_T_nm_percent": {"r²SCAN": 0.027, "PBEsol": 0.027, "LAK": 0.027, "HSE06": 0.028}}, "structure_in_r²SCAN": {"conventional_cell": {"lengths_A": [6.0535, 6.0535, 10.9275], "angles_deg": [90.0, 90.0, 120.0]}, "primitive_vectors_A": [[6.0535, 0.0, 0.0], [-3.0268, 5.2425, 0.0], [0.0, 0.0, 10.9275]], "fractional_sites": [["Ba", 0.0, 0.0, 0.0], ["Ba", 0.3333, 0.6667, 0.3321], ["Ba", 0.3333, 0.6667, 0.6679], ["Ba", 0.6667, 0.3333, 0.2069], ["Ba", 0.6667, 0.3333, 0.7931], ["Ga", 0.0, 0.0, 0.3335], ["Ga", 0.0, 0.0, 0.6665], ["Ga", 0.8149, 0.1851, 0.5], ["Ga", 0.8149, 0.6297, 0.5], ["Ga", 0.3703, 0.1851, 0.5], ["Pb", 0.3333, 0.6667, 0.0]]}, "notes_on_the_results": {"doubts": ["At 0 K, finer settings move r²SCAN's Hall tensor for equal paths by over 5% of its largest component."]}, "run_times": ["r²SCAN relaxation of the crystal, with a search for lower electronic states, in our DFT code (11 atoms): 196 s on 32 vCPUs (Intel Xeon).", "r²SCAN Fermi sheets at 295 K, with their orbits in a magnetic field, in our DFT code (11 atoms): 194 s on 16 vCPUs (Intel Xeon).", "r²SCAN Fermi sheets at 0 K, with their orbits in a magnetic field, in our DFT code, 2 runs (11 atoms): 64 to 72 s each on 16 vCPUs (Intel Xeon).", "PBEsol Fermi sheets at 295 K, with their orbits in a magnetic field, in our DFT code (11 atoms): 195 s on 16 vCPUs (Intel Xeon).", "LAK Fermi sheets at 295 K, with their orbits in a magnetic field, in our DFT code (11 atoms): 165 s on 16 vCPUs (Intel Xeon).", "HSE06 Fermi sheets at 295 K, with their orbits in a magnetic field, in our DFT code (11 atoms): 131 s on 16 vCPUs (AMD EPYC).", "r²SCAN with spin–orbit coupling Fermi sheets at 295 K, with their orbits in a magnetic field, in our DFT code (11 atoms): 396 s on 16 vCPUs (Intel Xeon)."]}